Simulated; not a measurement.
{"formula": "ScHf2B6", "space_group": "P6/mmm", "property": "orbital make-up of the electronic states", "method": {"name": "r²SCAN, with Löwdin's projections of the states", "program": "our DFT code", "known_error": "In our tests on 61 crystals, our DFT code and VASP agreed within 0.05 eV on a centre and 1 point on a share nine times in ten, but another choice of orbitals often changes a share by 10 to 60% of itself, and typically moves a centre by 0.1 eV, or by 0.3 for an early metal's d and 0.7 for a metal's p."}, "notes": ["Our DFT code projects the states on free atoms' orbitals, made orthogonal by Löwdin's method, and our own script averages over energy, so counts and shares are approximate.", "A shell's centre is the mean energy of the middle 80% of its filled states, over all its element's atoms, and its marks are the means around their 10% and 90% points. Its count includes its share of the bonds, so a formally empty shell has one too.", "Energies are from the Fermi level, and states are counted down to −17 eV. A shell may have gaps between its marks, so its centre is a mean and needn't be a level. Weight in a distant band can pull a mark far out, and the centre too.", "Densities of states are of both spins, and are converged to about 5%, except beside narrow peaks and in dips. Those at the Fermi level are averaged over about 0.1 eV, so beside a steep edge they take in its tail.", "The rest of the states lies in shells that aren't named, such as most elements' outer s, or in no orbital, as between the atoms. Most metals' empty p shells aren't projected on, so their neighbours' counts and shares take in part of that weight.", "The d shell of Sc is wide enough to take in part of the neighbours' states, so its weight in the filled states and at the Fermi level can be too high.", "These states are calculated without spin–orbit coupling, which would split Hf 5d."], "structure": {"cell": {"a": 5.433, "c": 3.489}, "sites": [["Sc", "1a", 0, 0, 0], ["Hf", "2c", "1/3", "2/3", 0], ["B", "6k", 0.333, 0, 0.5]], "relaxed_in": "r²SCAN", "starting_structure": "a calculated one from the Alexandria database"}, "values": {"filled_shells": {"Sc 3d": {"electrons_per_atom": 1.9, "centre_eV": -2.78, "lower_mark_eV": -8.3, "upper_mark_eV": -0.4}, "Hf 5d": {"electrons_per_atom": 3.0, "centre_eV": -3.48, "lower_mark_eV": -9.2, "upper_mark_eV": -0.7}, "B 2p": {"electrons_per_atom": 2.5, "centre_eV": -4.29, "lower_mark_eV": -8.9, "upper_mark_eV": -1.8}}, "states_at_the_fermi_level_per_eV_per_atom": 0.15, "mean_states_per_eV_per_atom_in_ranges_from_the_fermi_level": {"−1.5 to 0 eV": 0.24, "−0.3 to 0 eV": 0.18, "0 to 0.3 eV": 0.14, "0 to 1.5 eV": 0.096}, "shares_at_the_fermi_level_percent": {"Hf 5d": 45, "B 2p": 26, "Sc 3d": 25, "the rest": 3}, "states_at_the_fermi_level_per_eV_per_atom_of_its_element": {"Sc 3d": 0.35, "Hf 5d": 0.32, "B 2p": 0.061}}, "ground_state": {"method": "r²SCAN", "program": "our DFT code", "energy_above_hull_meV_per_atom": 0, "magnetic_order": "none"}, "notes_on_the_results": {"notes": ["Within 1.5 eV of the Fermi level the density of states, per eV and atom and averaged over about 0.1 eV, is highest (0.34) at −1.45 eV. Within 1.5 eV of the Fermi level it is lowest (0.053) at +0.85 eV."]}, "run_times": {"this_property": ["Our DFT code, r²SCAN single point with density of states (9 atoms, 640 k-points, 3,724-point k-mesh for the density of states): 28 s on 4 vCPUs (AMD EPYC)."]}}